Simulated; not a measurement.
{"formula": "BaMn2P2", "space_group": "I4/mmm", "property": "sound speeds, the Debye temperature, and rough estimates of the thermal conductivity", "method": {"name": "Christoffel's equation for sound, starting from the crystal as relaxed in r²SCAN+D3", "program": "dft", "run_in": "r²SCAN+D3", "by_quantity": ["Debye temperature, longitudinal speed of sound, transverse speed of sound: r²SCAN+D3, from the elastic constants"], "in_general": "The elastic constants, from strained cells in the ground state's own method, give the speeds and the Debye temperature. Cahill's model gives the conductivity of a glass, and Slack's formula a rough one for the crystal, with no scattering calculated and the anharmonicity guessed from Poisson's ratio. In our test on 51 measured crystals, with r²SCAN's elastic constants, Slack's was typically off by a factor of 2.6, either way. The ground state's own program gives the stresses. Our own scripts fit the elastic constants to them, and apply the published formulas."}, "values": {"longitudinal_sound_speed_of_a_polycrystal_in_km/s": 4.7, "shear_sound_speed_of_a_polycrystal_in_km/s": 2.8, "Debye_mean_of_the_sound_speeds_in_km/s": 3.08, "highest_sound_speed_in_any_direction_in_km/s": 5.12, "lowest_sound_speed_in_any_direction_in_km/s": 2.56, "acoustic_impedance_of_a_polycrystal_in_MRayl": 23.1, "Debye_temperature_from_the_elastic_constants_in_K": 334, "least_lattice_thermal_conductivity_at_300_K_by_Cahill's_model_in_W/(m_K)": 0.7, "lattice_thermal_conductivity_at_300_K_by_Slack's_formula_in_W/(m_K)": 12.3}, "structure": {"cell": {"a": 4.01, "c": 12.969}, "sites": [["Ba", "2a", 0, 0, 0], ["Mn", "4d", 0, 0.5, 0.25], ["P", "4e", 0, 0, 0.3551]], "relaxed_in": "r²SCAN+D3", "starting_structure": "a measured one from the Crystallography Open Database"}, "notes_on_the_results": {"notes": ["Sound, from the elastic constants by the DFT code's r²SCAN+D3: in a polycrystal 4.70 km/s lengthwise and 2.80 in shear, from a bulk modulus of 57.0 GPa, a shear modulus of 38.7 GPa and a density of 4.92 g/cm³. Its acoustic impedance is 23.1 MRayl.", "The three waves' speeds in km/s are 5.12, 2.99 and 2.56 along a; 4.36, 2.56 and 2.56 along c. Over all directions they range from 2.56 to 5.12.", "Debye temperature: 334 K, from a mean speed of 3.08 km/s, which is over the single crystal's directions and weights the slowest waves most.", "Cahill's model gives 0.70 W/(m K) at 300 K for the conductivity that its lattice would have as a glass, which is roughly the least that it could have.", "Slack's formula gives 12 W/(m K) at 300 K, for 5 atoms in the primitive cell and a Grüneisen parameter of 1.38, which is only guessed from Poisson's ratio, 0.22. No scattering of phonons was calculated."]}, "run_times": {"this_calculation": ["r²SCAN+D3 relaxation in a fixed cell for the elastic constants, 5 runs (5 atoms, 17×17×17 k-mesh, spin-polarised): from 42 s (2 steps) to 8.5 min (4 steps) on 16 vCPUs, summing to 21 min."]}}